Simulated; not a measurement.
{"material": "amorphous Si₆₉Mg₃₁ oxide", "family": "silicate glasses and oxynitrides", "design": {"base": "Si", "second": "Mg", "second_percent": 31, "third": null, "third_percent": 0, "fourth": null, "fourth_percent": 0, "nitrogen": 0}, "nominal_atomic_percent": {"Mg": 11.52, "O": 62.83, "Si": 25.65}, "method": "One cell of this glass, which learned potentials quenched from the melt and DFT then relaxed. One cell's values scatter about the glass's. Springs kept the hot anions from pairing. So fast a quench leaves more disorder than a real glass has, and the composition may really crystallise or unmix. VASP then calculated the cells in r²SCAN+rVV10 at one k-point, without spin. A cell counts as relaxed if no force is over 0.15 eV/Å. A learned potential proposes how the ions follow a strain or a field, and directions in which it slides are pinned. That can leave one cell's modulus a fifth too high. The moduli are Voigt's averages, an upper bound. Neighbours are counted within 1.32 times the cation's usual distance to its three nearest anions, and their means are over the cations. The mean bond length averages each kind of bond's median. The formation energy is from the elements' crystals and molecules, whose runs had their own cutoff and k-meshes, with no correction. The electrons' responses are plain r²SCAN's. The spectrum is of independent electrons on a finer mesh, with the empty bands raised by HSE06's shift. Tauc's line is fitted where α is 30,000 to 200,000 per cm, and no gap is given where it ends well below the cells' lowest transitions. The index is at 633 nm, from ε∞ in a finite field, with that spectrum's dispersion.", "check_against_measurements": {"summary": "Against measurements on dense films and bulk glasses of oxides and oxynitrides, this method's mean error, and its root-mean-square error in a change, were: density 1% low and 5% (45 cases); Young's modulus 18% low and 21% (29 cases); index 1% high and 3% (34 cases); dielectric constant κ 3% low and 37% (76 cases); Tauc gap 13% low and 23% (31 cases, and 1 with no value). Over amorphous materials of all sorts, they were 1% high and 2% for 50 bond lengths, and 1% high and 13% for 53 coordination numbers. No formation energy or thermal conductivity was compared.", "properties": {"density": {"bar": "met", "least_change_taken_as_resolved": "12%"}, "Young's modulus": {"bar": "missed, with an error in a change of 21% (23% among films), against a bar of 11% and 64% for predicting no change", "least_change_taken_as_resolved": "26%"}, "refractive index": {"bar": "missed, with an error in a change of 4.1% among films, against a bar of 3.5% and 19% for predicting no change", "least_change_taken_as_resolved": "7%"}, "dielectric constant κ": {"bar": "missed, with an error in a change of 37% (45% among films), against a bar of 15% and 90% for predicting no change", "least_change_taken_as_resolved": "57%"}, "Tauc gap": {"bar": "missed, with an error in a change of 23%, against a bar of 9% and 39% for predicting no change", "least_change_taken_as_resolved": "26%"}, "mean bond length": {"bar": "missed, with an error in a change of 2.7% among films, against a bar of 2% and 22% for predicting no change", "least_change_taken_as_resolved": "4%"}, "mean coordination number": {"bar": "missed, with an error in a change of 13% (15% among films), against a bar of 10% and 69% for predicting no change", "least_change_taken_as_resolved": "17%"}}}, "atoms_in_the_cell": {"Mg": 11, "O": 63, "Si": 26}, "density_g_per_cm3": 2.77, "youngs_modulus_gpa": 107.557, "mean_coordination": 4.324, "mean_bond_length_angstrom": 1.772, "formation_energy_ev_per_atom": -2.966, "bulk_modulus_gpa": 78.366, "shear_modulus_gpa": 42.304, "failures": [], "structure_from_the_learned_potential": {"cubic_cell_side_angstrom": 10.664, "positions_angstrom": {"Mg": [[10.38, 3.38, 2.562], [5.482, 2.251, 6.746], [0.221, 6.254, 6.698], [2.701, 0.693, 10.25], [5.998, 5.07, 4.998], [0.525, 7.196, 3.167], [2.089, 0.63, 2.9], [8.846, 8.947, 2.267], [2.712, 8.636, 4.621], [8.179, 0.867, 4.819], [6.223, 8.241, 5.283]], "O": [[5.601, 10.446, 0.397], [6.689, 1.984, 8.365], [10.378, 4.37, 5.84], [8.599, 2.389, 6.676], [8.018, 8.239, 8.286], [3.387, 10.054, 8.95], [10.417, 5.394, 2.715], [3.887, 3.099, 2.573], [10.055, 9.216, 9.241], [6.302, 2.004, 2.638], [4.276, 8.36, 1.364], [3.115, 8.655, 6.733], [1.774, 10.366, 4.601], [8.004, 6.166, 2.356], [1.452, 10.601, 7.158], [5.629, 6.088, 1.339], [1.529, 3.649, 3.756], [8.83, 2.317, 1.707], [4.111, 1.03, 3.887], [7.799, 9.253, 5.406], [3.991, 0.463, 6.52], [0.315, 1.32, 2.653], [6.929, 3.96, 1.075], [9.866, 8.329, 4.031], [9.374, 5.333, 0.219], [0.951, 2.009, 5.71], [8.62, 0.066, 3.049], [9.033, 2.805, 4.255], [7.13, 1.577, 0.05], [9.105, 0.989, 8.898], [4.854, 4.383, 10.158], [0.877, 0.749, 9.846], [0.82, 7.398, 8.328], [3.372, 6.914, 8.732], [6.006, 8.084, 10.031], [1.664, 6.811, 5.205], [4.137, 6.319, 6.216], [4.595, 1.675, 9.793], [2.144, 8.177, 2.784], [9.992, 7.607, 1.475], [6.341, 10.281, 8.663], [9.407, 6.227, 8.401], [2.651, 3.142, 9.984], [4.289, 3.369, 7.746], [9.965, 10.545, 5.618], [0.568, 3.38, 0.833], [7.109, 5.596, 9.696], [7.716, 4.764, 5.759], [6.777, 8.411, 1.885], [9.905, 8.032, 6.627], [6.086, 6.763, 3.98], [5.295, 3.279, 4.832], [5.592, 8.015, 7.413], [2.578, 10.336, 1.308], [8.778, 3.684, 8.902], [6.219, 0.84, 5.376], [1.997, 7.956, 0.097], [9.545, 10.554, 0.718], [1.494, 5.464, 9.87], [2.515, 4.948, 1.481], [4.679, 9.259, 4.702], [2.193, 4.445, 6.129], [3.502, 5.329, 3.946]], "Si": [[9.58, 0.874, 2.035], [5.631, 8.9, 0.721], [6.56, 6.836, 2.438], [9.361, 8.98, 5.391], [8.819, 3.644, 5.594], [1.076, 3.546, 5.355], [6.554, 8.69, 8.64], [2.982, 10.172, 7.458], [6.034, 0.836, 9.751], [6.117, 5.036, 0.194], [7.248, 2.433, 1.38], [10.146, 0.083, 9.809], [9.676, 7.949, 8.315], [4.801, 0.135, 5.11], [8.303, 2.243, 8.301], [2.693, 8.722, 1.36], [9.463, 6.105, 1.626], [8.673, 5.199, 9.446], [2.853, 5.732, 5.377], [1.723, 4.191, 0.198], [0.857, 0.381, 5.732], [4.139, 3.208, 9.299], [5.007, 2.382, 3.528], [2.837, 4.282, 2.881], [4.035, 7.485, 7.408], [1.887, 6.982, 9.485]]}}, "structure_relaxed_by_dft": {"cubic_cell_side_angstrom": 10.634, "positions_angstrom": {"Mg": [[10.339, 3.37, 2.571], [5.486, 2.269, 6.715], [0.224, 6.236, 6.672], [2.722, 0.676, 10.236], [5.996, 5.071, 5.006], [0.521, 7.176, 3.171], [2.094, 0.627, 2.913], [8.826, 8.928, 2.26], [2.704, 8.6, 4.619], [8.136, 0.863, 4.822], [6.197, 8.225, 5.264]], "O": [[5.573, 10.422, 0.387], [6.675, 1.986, 8.344], [10.359, 4.36, 5.839], [8.577, 2.369, 6.645], [8.011, 8.217, 8.249], [3.39, 9.997, 8.946], [10.393, 5.379, 2.718], [3.875, 3.101, 2.54], [10.036, 9.18, 9.236], [6.278, 1.985, 2.627], [4.268, 8.326, 1.357], [3.102, 8.616, 6.718], [1.771, 10.324, 4.604], [7.982, 6.145, 2.366], [1.429, 10.552, 7.164], [5.61, 6.075, 1.329], [1.526, 3.64, 3.743], [8.807, 2.315, 1.707], [4.075, 1.045, 3.884], [7.762, 9.249, 5.394], [3.956, 0.454, 6.513], [0.324, 1.323, 2.661], [6.897, 3.943, 1.062], [9.831, 8.314, 4.01], [9.332, 5.316, 0.221], [0.956, 1.999, 5.705], [8.593, 0.069, 3.051], [9.017, 2.818, 4.233], [7.123, 1.554, 0.047], [9.096, 0.973, 8.865], [4.815, 4.377, 10.121], [0.901, 0.743, 9.829], [0.831, 7.388, 8.289], [3.375, 6.878, 8.716], [6.019, 8.06, 10.006], [1.654, 6.79, 5.194], [4.138, 6.298, 6.185], [4.576, 1.677, 9.759], [2.143, 8.137, 2.789], [9.968, 7.591, 1.468], [6.324, 10.256, 8.617], [9.392, 6.204, 8.369], [2.623, 3.126, 9.943], [4.272, 3.364, 7.702], [9.929, 10.525, 5.606], [0.538, 3.371, 0.832], [7.08, 5.568, 9.643], [7.7, 4.762, 5.779], [6.763, 8.395, 1.888], [9.885, 8.016, 6.597], [6.057, 6.745, 3.974], [5.274, 3.296, 4.809], [5.585, 7.986, 7.387], [2.573, 10.303, 1.32], [8.773, 3.664, 8.87], [6.184, 0.86, 5.366], [1.986, 7.923, 0.102], [9.526, 10.527, 0.723], [1.462, 5.443, 9.815], [2.491, 4.945, 1.449], [4.657, 9.237, 4.68], [2.211, 4.423, 6.113], [3.477, 5.334, 3.906]], "Si": [[9.56, 0.877, 2.041], [5.621, 8.878, 0.721], [6.538, 6.817, 2.433], [9.326, 8.965, 5.372], [8.803, 3.641, 5.583], [1.082, 3.532, 5.344], [6.549, 8.665, 8.606], [2.962, 10.128, 7.457], [6.015, 0.836, 9.709], [6.087, 5.021, 0.18], [7.228, 2.42, 1.372], [10.137, 0.078, 9.789], [9.669, 7.928, 8.286], [4.768, 0.143, 5.104], [8.292, 2.226, 8.274], [2.686, 8.687, 1.364], [9.438, 6.089, 1.624], [8.65, 5.18, 9.409], [2.85, 5.71, 5.351], [1.691, 4.174, 0.179], [0.854, 0.374, 5.732], [4.107, 3.203, 9.256], [4.985, 2.387, 3.509], [2.816, 4.278, 2.848], [4.032, 7.451, 7.389], [1.883, 6.958, 9.456]]}}, "run_times": ["melt and quench on the learned potential PET-MAD-S 1.6 (with VASP's single points, to correct its pressure), 4 runs (100 to 102 atoms): 2,684 to 3,212 s each on 4 vCPUs (Intel Xeon).", "r²SCAN+rVV10 relaxation in VASP, 6 runs (100 to 102 atoms): 186 to 410 s each on 16 vCPUs (AMD EPYC, Intel Xeon).", "r²SCAN response to a field in VASP, 4 runs (100 to 102 atoms): 688 to 1,560 s each on 16 vCPUs (AMD EPYC, Intel Xeon).", "r²SCAN response to a field in VASP (again, by damped steps, as the Born charges had missed their sum rule), 2 runs (102 atoms): 2,142 to 2,446 s each on 16 vCPUs (AMD EPYC).", "r²SCAN+rVV10 force constants in VASP, 4 runs (100 to 102 atoms): 384 to 696 s each on 16 vCPUs (AMD EPYC, Intel Xeon).", "r²SCAN+rVV10 elastic constants in VASP, 6 runs (100 to 102 atoms): 637 to 1,221 s each on 16 vCPUs (AMD EPYC).", "HSE06 levels in VASP, 4 runs (100 to 102 atoms): 139 to 198 s each on 16 vCPUs (AMD EPYC, Intel Xeon).", "r²SCAN optical spectrum in VASP, 4 runs (100 to 102 atoms): 333 to 566 s each on 16 vCPUs (AMD EPYC, Intel Xeon).", "melt and quench on the learned potential PET-MAD-S 1.6, 2 runs (102 atoms): 3,602 to 6,885 s each on 4 vCPUs (AMD EPYC, Intel Xeon)."]}